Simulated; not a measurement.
{"formula": "C24H23BrO3", "space_group": "P1", "property": "orbital make-up of the electronic states", "method": {"name": "r²SCAN+rVV10, with Löwdin's projections of the states", "program": "our DFT code", "known_error": "In our tests on 61 crystals, our DFT code and VASP agreed within 0.05 eV on a centre and 1 point on a share nine times in ten, but another choice of orbitals often changes a share by 10 to 60% of itself, and typically moves a centre by 0.1 eV, or by 0.3 for an early metal's d and 0.7 for a metal's p."}, "notes": ["Our DFT code projects the states on free atoms' orbitals, made orthogonal by Löwdin's method, and our own script averages over energy, so counts and shares are approximate.", "A shell's centre is the mean energy of the middle 80% of its filled states, over all its element's atoms, and its marks are the means around their 10% and 90% points. Its count includes its share of the bonds, so a formally empty shell has one too.", "Energies are from the valence-band top, and states are counted down to −12 eV. A shell may have gaps between its marks, so its centre is a mean and needn't be a level. Weight in a distant band can pull a mark far out, and the centre too.", "The shares of the highest filled and the lowest empty state are means over any states that are degenerate with them. Those within 0.3 eV can differ, since a flatter band nearby can outweigh that state.", "The rest of the states lies in shells that aren't named, such as most elements' outer s, or in no orbital, as between the atoms.", "These states are calculated without spin–orbit coupling, which would split Br 4p.", "The remaining notes are on the crystal's structure and ground state.", "In a crystal of molecules, the gap in r²SCAN+rVV10 was typically 35 to 45% narrower than by G₀W₀ in our tests."], "caution": "Some of these results are doubtful; see the notes after them.", "structure": {"cell": {"a": 5.729, "b": 8.743, "c": 10.015, "alpha": 94.52, "beta": 98.27, "gamma": 100.32}, "sites": [["C", "1a", 0, 0, 0], ["C", "1a", 0.0087, 0.2859, 0.0339], ["C", "1a", 0.0257, 0.4142, 0.9404], ["C", "1a", 0.0922, 0.873, 0.9541], ["C", "1a", 0.1105, 0.151, 0.9823], ["C", "1a", 0.1568, 0.1125, 0.5477], ["C", "1a", 0.1598, 0.9767, 0.4709], ["C", "1a", 0.2935, 0.8955, 0.8901], ["C", "1a", 0.3143, 0.1738, 0.9194], ["C", "1a", 0.4047, 0.046, 0.8729], ["C", "1a", 0.5549, 0.5913, 0.5024], ["C", "1a", 0.565, 0.9139, 0.2467], ["C", "1a", 0.5636, 0.7735, 0.1739], ["C", "1a", 0.5857, 0.6866, 0.6401], ["C", "1a", 0.6083, 0.5808, 0.7536], ["C", "1a", 0.7628, 0.5051, 0.4947], ["C", "1a", 0.7642, 0.1255, 0.4273], ["C", "1a", 0.7628, 0.9841, 0.3474], ["C", "1a", 0.7623, 0.699, 0.195], ["C", "1a", 0.7811, 0.3988, 0.6076], ["C", "1a", 0.815, 0.4961, 0.7434], ["C", "1a", 0.9588, 0.1886, 0.5258], ["C", "1a", 0.96, 0.7662, 0.2893], ["C", "1a", 0.9639, 0.9079, 0.3686], ["H", "1a", 0.0105, 0.7562, 0.9712], ["H", "1a", 0.1145, 0.7101, 0.3055], ["H", "1a", 0.3024, 0.1635, 0.6288], ["H", "1a", 0.3134, 0.9199, 0.4882], ["H", "1a", 0.3651, 0.7952, 0.8567], ["H", "1a", 0.4023, 0.2912, 0.9071], ["H", "1a", 0.385, 0.506, 0.488], ["H", "1a", 0.4119, 0.9714, 0.2289], ["H", "1a", 0.4087, 0.718, 0.1002], ["H", "1a", 0.4323, 0.744, 0.6464], ["H", "1a", 0.4414, 0.4944, 0.7455], ["H", "1a", 0.5433, 0.6659, 0.4202], ["H", "1a", 0.5629, 0.0641, 0.8237], ["H", "1a", 0.6101, 0.181, 0.4074], ["H", "1a", 0.6172, 0.3092, 0.5976], ["H", "1a", 0.6368, 0.6463, 0.854], ["H", "1a", 0.7437, 0.4377, 0.3959], ["H", "1a", 0.7462, 0.7796, 0.6525], ["H", "1a", 0.7565, 0.5874, 0.1375], ["H", "1a", 0.8234, 0.2477, 0.0484], ["H", "1a", 0.8442, 0.9823, 0.0511], ["H", "1a", 0.9325, 0.5897, 0.5069], ["H", "1a", 0.9871, 0.5778, 0.7588], ["O", "1a", 0.1982, 0.5171, 0.9435], ["O", "1a", 0.8231, 0.392, 0.8501], ["O", "1a", 0.9832, 0.3234, 0.6091], ["Br", "1a", 0.1821, 0.374, 0.2174]], "relaxed_in": "r²SCAN+rVV10", "starting_structure": "a measured one from the Crystallography Open Database"}, "values": {"filled_shells": {"C 2p": {"electrons_per_atom": 2.8, "centre_eV": -5.13, "lower_mark_eV": -9.6, "upper_mark_eV": -1.6}, "H 1s": {"electrons_per_atom": 0.7, "centre_eV": -5.76, "lower_mark_eV": -10.1, "upper_mark_eV": -3.0}, "O 2p": {"electrons_per_atom": 4.4, "centre_eV": -4.91, "lower_mark_eV": -9.2, "upper_mark_eV": -2.0}, "Br 4p": {"electrons_per_atom": 5.1, "centre_eV": -2.42, "lower_mark_eV": -5.5, "upper_mark_eV": -1.5}}, "shares_within_0.3_eV_of_the_valence_band_top_percent": {"C 2p": 86, "O 2p": 12, "H 1s": 1, "the rest": 1}, "shares_within_0.3_eV_of_the_conduction_band_bottom_percent": {"C 2p": 61, "Br 4p": 21, "O 2p": 7, "H 1s": 1, "the rest": 10}, "shares_of_the_highest_filled_state_percent": {"C 2p": 88, "O 2p": 10, "Br 4p": 1, "the rest": 1}, "shares_of_the_lowest_empty_state_percent": {"C 2p": 64, "Br 4p": 19, "O 2p": 6, "H 1s": 1, "the rest": 10}}, "ground_state": {"method": "r²SCAN+rVV10", "program": "our DFT code", "energy_above_hull_meV_per_atom": 169, "magnetic_order": "none"}, "notes_on_the_results": {"notes": ["What a shell has below the lowest energy that is counted, as in the 2s bands of N, O and F, is left out, so its count can be short. That limit may run through a band here, so the marks and centres of H 1s may depend on it.", "The remaining notes are on the crystal's structure and ground state.", "Its volume ends 6% smaller than in the measured structure from which it began. The calculation leaves out thermal and zero-point expansion."]}, "run_times": {"this_property": ["Our DFT code, r²SCAN+rVV10 single point with density of states (51 atoms, 45 k-points, 420-point k-mesh for the density of states): 3.5 min on 16 vCPUs (AMD EPYC)."]}}